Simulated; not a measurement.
{"formula": "K2AuVSe4", "space_group": "Fddd", "property": "Mössbauer parameters", "of": {"nucleus": "197Au"}, "method": {"name": "r²SCAN+rVV10", "program": "dft", "known_error": "Those of linear gold(I) were 11 to 38% too small, and those of square-planar gold(III) up to 1.9 mm/s off, most of all where the measured one is near zero."}, "notes": ["Spin–orbit coupling is left out, which can move the gradients at and beside Au. In our tests it moved some heavy elements' by next to nothing, and Bi's in Bi₂Se₃ by over half."], "caution": "The crystal's structure or ground state is in some doubt; see the notes after the results.", "structure": {"origin_choice": 2, "cell": {"a": 5.823, "b": 13.254, "c": 22.924}, "sites": [["K", "16g", 0.125, 0.125, 0.4413], ["Au", "8a", 0.125, 0.125, 0.125], ["V", "8b", 0.125, 0.125, 0.625], ["Se", "32h", 0.087, 0.2706, 0.9351]], "relaxed_in": "r²SCAN+rVV10", "starting_structure": "a calculated one, made by putting other elements into a structure from the Materials Project or the Crystallography Open Database and relaxing it with the learned potential PET-OMat"}, "values": {"sites": {"Au": {"isomer_shift_mm_per_s": null, "quadrupole_splitting_mm_per_s": -1.28, "Vzz_1e21_V_per_m2": -12.0, "asymmetry": 0.14, "Vzz_axis": "along a"}}}, "ground_state": {"method": "r²SCAN+rVV10", "program": "dft", "energy_above_hull_meV_per_atom": 13, "magnetic_order": "none"}, "notes_on_the_results": {"notes": ["The parameters are for atoms at rest. Velocities are for the γ ray of 77.3 keV. The splitting has the sign of eQVzz, for the ground level's tabulated quadrupole moment Q of +547 mb (Stone, IAEA, INDC(NDS)-0833, 2021).", "At Au the isomer shift comes out as −0.89 mm/s.", "By Löwdin's projections in the DFT code, Au's d orbitals hold 9.68 electrons, and dxy + dx²−y² − (dxz + dyz)/2 − dz² is +0.05, with z along the axis of Vzz. These counts move charge from anions to cations, so they compare only between sites with like neighbours, and to about 0.03 electron. A positive imbalance makes Vzz more positive, but uneven p orbitals, which aren't counted, often outweigh it.", "The isomer shift is against a source in Pt, from the density at the nucleus by a straight line that is fitted to the measured shifts of 12 sites. It misses those by nearly a fifth of their range, so the shift isn't given as a value.", "The remaining notes are on the crystal's structure and ground state.", "At its size, the gap in r²SCAN+rVV10 is typically 20 to 40% too narrow, by our tests, and can be under half the real one."]}, "run_times": {"this_property": ["r²SCAN+rVV10 single point with electric field gradients (16 atoms, 120 k-points): 35 s on 4 vCPUs (Intel Xeon).", "r²SCAN+rVV10 single point (16 atoms, 120 k-points): 26 s on 16 vCPUs (Intel Xeon).", "Together these used 9.3 vCPU-minutes."]}}